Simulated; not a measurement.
{"what": "The passage of one Ca atom through monolayer 1H-MoS₂ with two neighbouring S vacancies in the upper face.", "series": ["Metals through monolayer 1H-MoS₂ with two neighbouring S vacancies in the upper face (the metal changes)", "Ca through openings in monolayer 1H-MoS₂ (the opening changes)"], "method": "Plane-wave PAW DFT in our DFT code, with a smooth cutoff about 450 eV, Gaussian smearing of 0.01 eV, a dipole correction and a search for lower electronic states at each minimum and top. Structures, and every value that names no other method, are from r²SCAN+rVV10 on Γ alone, at its own lattice constant. The values of HSE06+rVV10, rev-vdW-DF2, RPBE are single points at those structures, and not their own minima or saddles. HSE06's rVV10 has our DFT code's own fitted damping. RPBE has no dispersion. Each value under energies includes the change that r²SCAN+rVV10 gave on a Γ-centred 3×3 k-mesh. The periodic cell is neutral, with one guest, and the sheet free-standing, with no substrate, metal film or field. Energies are static, with no zero-point or thermal terms, and with collinear spin and no spin–orbit coupling.", "search": "The learned potential PET-MAD-S 1.6 proposed the structures: it dropped the atom on up to ten spots of each face (or of one, where they're alike) and put it at 16 random places in the sheet, all within 2.3 Å of the defect's middle, and relaxed 14 ways through, of which 2 had their minima relaxed in DFT. The minima and tops given here were then relaxed in r²SCAN+rVV10, with every atom free and the cell fixed, the tops by a climbing elastic band. The atom was also dropped into the widest channel in r²SCAN+rVV10 itself. The path is the lowest over all those hops, which may be joined through copies by symmetry. Hops that looked far lower than the highest weren't climbed. No path was tried on which the atom stays behind in place of one of the sheet's, so a lower route may exist.", "lab_check": "The barriers are unchecked, as we found no measured one for a metal's passage through a known opening. Against related measurements, mostly on supported sheets or bulk crystals, r²SCAN+rVV10 missed two of our marks. Taking a top under the free atom's energy plus 0.3 eV as passable, it gave 4 of 5 reported outcomes (3 of them inferred with DFT's help), but not the only one that was blocked, Au at bilayer silica. For K on graphene it gave a binding 46% (0.46 eV) stronger, and a height just over 7% lower, than those on graphite, against marks of 25% and 7%. It met our marks on 6 bond lengths in graphene's holes (1.2% off on average; 4 are EXAFS fits of N-doped carbon powders) and on adatoms' sites and magnetism (5 of 6 right, but not Co's site).", "known_errors": "The search can miss a lower path or minimum. A second one, with other random starts and twice the effort, moved 5 of 58 random cases' barriers by over 0.1 eV: one down by 0.4 eV (53%), and four up by 8 to 14%. Another learned potential led DFT to a barrier over 0.1 eV lower in 2 of 27 (by 4 to 5%), and to such a deeper minimum in 1 of 28 (by 7% of its binding). Cells about twice as large moved 10 barriers by 0.05 eV on average (1.5% of their mean, but 45% of the smallest), and their binding energies by up to 7%, though the cases that depend most on the k-mesh weren't among them. In 4 cases VASP, on the same structures, differed by up to 0.02 eV in the barrier (at most 8%) and up to 0.13 eV in the binding energy (29% of that one).", "definitions": "A minimum counts if the guest has pulled none of the sheet's atoms from its place and lies within 3.1 Å of the defect's axis, or else only where no other was found. A landing is the lowest such one that an atom dropped from that side relaxed into, which can lie within the sheet, or at which the proposed paths stopped at over 2.1 Å from the middle on that side, if the way from there has the same top. A barrier is the path's top over that landing, so it leaves out the energy to get away again afterwards. The binding energy is the free atom's and the empty sheet's, less that of the deepest minimum that counts, which needn't lie on the path. A height is over the sheet's middle plane, as that lies about the atom. The solid metal is fcc Ca.", "empty_sheet": {"cell": "Mo27S52", "unstrained_lattice_constant_A": 3.172, "faces_are_alike": false, "widest_straight_channel_radius_to_the_nuclei_A": 1.65, "cell_moment_muB": {"r²SCAN+rVV10": 0.0, "HSE06+rVV10": 0.0, "rev-vdW-DF2": 0.0, "RPBE": 0.0}, "highest_filled_and_lowest_empty_level_from_the_upper_vacuum_eV": {"r²SCAN+rVV10": [-6.02, -4.98], "HSE06+rVV10": [-6.29, -4.82]}, "about": "This is the lowest form that was found from starts near the plain cut. One whose atoms have hopped to other sites could be lower.", "largest_move_as_the_opening_relaxed_A": 0.29}, "free_atom_moment_muB": {"r²SCAN+rVV10": 0.0, "HSE06+rVV10": 0.0, "rev-vdW-DF2": 0.0, "RPBE": 0.0}, "energies": {"barrier_from_above_eV": {"r²SCAN+rVV10": 6.03, "HSE06+rVV10": 6.08, "rev-vdW-DF2": 5.99, "RPBE": 6.15}, "barrier_from_below_eV": {"r²SCAN+rVV10": 5.27, "HSE06+rVV10": 5.35, "rev-vdW-DF2": 5.24, "RPBE": 5.35}, "binding_energy_eV": {"r²SCAN+rVV10": 4.23, "HSE06+rVV10": 4.12, "rev-vdW-DF2": 3.74, "RPBE": 3.21}, "top_over_the_free_atom_eV": {"r²SCAN+rVV10": 1.8, "HSE06+rVV10": 1.96, "rev-vdW-DF2": 2.25, "RPBE": 2.94}, "deepest_minimum_over_the_solid_metal_eV": {"r²SCAN+rVV10": -1.99}, "top_over_the_solid_metal_eV": {"r²SCAN+rVV10": 4.03}, "deepest_minimum_over_an_adatom_on_the_perfect_sheet_eV": {"r²SCAN+rVV10": -2.47, "HSE06+rVV10": -2.58, "rev-vdW-DF2": -2.39, "RPBE": -2.46}, "top_over_an_adatom_on_the_perfect_sheet_eV": {"r²SCAN+rVV10": 3.56, "HSE06+rVV10": 3.51, "rev-vdW-DF2": 3.6, "RPBE": 3.69}}, "agreement": {"barrier_from_above": "The 4 functionals span 0.16 eV (3% of r²SCAN+rVV10's value), and agree on the sign.", "binding_energy": "The 4 functionals span 1.02 eV (24% of r²SCAN+rVV10's value), and agree on the sign.", "top_over_the_free_atom": "The 4 functionals span 1.14 eV (63% of r²SCAN+rVV10's value), and agree on the sign."}, "rates": {"about": "log₁₀ of the passages a second of an atom at the upper landing, by Arrhenius's law with an assumed, and not calculated, attempt frequency of 10¹³ per second. It leaves out getting away on the far side, and the atom's leaving by easier ways.", "at_100_C": {"r²SCAN+rVV10": -68.4, "HSE06+rVV10": -69.1, "rev-vdW-DF2": -67.9, "RPBE": -70.1, "spread_in_decades": 2.2}, "at_400_C": {"r²SCAN+rVV10": -32.1, "HSE06+rVV10": -32.5, "rev-vdW-DF2": -31.8, "RPBE": -33.0, "spread_in_decades": 1.2}}, "landing_from_above": {"height_A": 2.56, "nearest_neighbours_A": {"S": [2.87, 2.97], "Mo": [3.07, 3.13, 3.32]}, "guest_hirshfeld_moment_muB": 0.01, "guest_bader_charge_e": 1.48, "largest_move_of_a_sheet_atom_A": 0.15, "cell_moment_muB": {"r²SCAN+rVV10": 0.0, "HSE06+rVV10": 0.0, "rev-vdW-DF2": 0.0, "RPBE": 0.0}, "highest_filled_and_lowest_empty_level_from_the_upper_vacuum_eV": {"r²SCAN+rVV10": [-4.8, -4.27], "HSE06+rVV10": [-5.12, -4.09]}}, "landing_from_below": {"height_A": -3.25, "nearest_neighbours_A": {"S": [2.56, 2.56, 2.59]}, "guest_hirshfeld_moment_muB": 0.0, "guest_bader_charge_e": 1.51, "largest_move_of_a_sheet_atom_A": 0.19, "cell_moment_muB": {"r²SCAN+rVV10": 0.0, "HSE06+rVV10": 0.0, "rev-vdW-DF2": 0.0, "RPBE": 0.0}, "highest_filled_and_lowest_empty_level_from_the_upper_vacuum_eV": {"r²SCAN+rVV10": [-5.37, -4.8], "HSE06+rVV10": [-5.81, -4.64]}}, "top_of_the_path": {"height_A": 0.25, "nearest_neighbours_A": {"S": [2.57, 2.6, 2.66, 2.7, 2.71, 2.99], "Mo": [2.68, 2.69, 2.9, 3.07]}, "guest_hirshfeld_moment_muB": 0.05, "guest_bader_charge_e": 1.25, "sheet_bonds_opened": ["Mo–S from 2.39 to 4.78 Å", "Mo–S from 2.40 to 3.94 Å", "Mo–S from 2.52 to 4.49 Å"], "sheet_bonds_made": ["Mo–S from 3.68 to 2.46 Å", "Mo–S from 3.92 to 2.59 Å"], "largest_move_of_a_sheet_atom_A": 2.16, "cell_moment_muB": {"r²SCAN+rVV10": 0.0, "HSE06+rVV10": 0.0, "rev-vdW-DF2": 0.0, "RPBE": 0.0}, "highest_filled_and_lowest_empty_level_from_the_upper_vacuum_eV": {"r²SCAN+rVV10": [-5.37, -5.03], "HSE06+rVV10": [-5.66, -4.96]}, "energy_of_bending_the_sheet_alone_eV": 5.95}, "lower_minimum_away_from_the_opening": {"under_the_deepest_that_counts_eV": 0.06, "height_A": 2.68, "from_the_axis_A": 3.25, "nearest_neighbours_A": {"S": [2.6, 2.85, 2.88], "Mo": [3.04, 3.4, 3.42]}, "sheet_bonds_opened": ["Mo–S from 2.52 to 4.19 Å"], "sheet_bonds_made": ["Mo–S from 3.68 to 2.43 Å"]}, "path": {"about": "From above to below, in r²SCAN+rVV10, without the finer mesh. Energies count from the landing from above, and the images' include the smearing's entropy.", "steps": [{"minimum_eV": 0.0, "height_A": 2.56, "nearest_neighbours_A": {"S": [2.87, 2.97], "Mo": [3.07, 3.13, 3.32]}}, {"hop": "not climbed, as it looked far lower than the highest"}, {"minimum_eV": -0.06, "height_A": 2.68, "nearest_neighbours_A": {"S": [2.6, 2.85, 2.88], "Mo": [3.04, 3.4, 3.42]}}, {"hop": "climbed", "top_eV": 6.0, "images_height_A": [2.68, 2.47, 1.71, 0.25, -0.71, -1.56, -2.7, -3.31, -3.35], "images_eV": [-0.06, 3.12, 4.83, 6.0, 5.75, 5.68, 4.73, 2.89, 0.96], "images_cell_moment_muB": [0.0, 0.0, 0.0, 0.0, 0.0, 0.0, 0.0, 0.0, 0.0]}, {"minimum_eV": 0.96, "height_A": -3.35, "nearest_neighbours_A": {"S": [2.62, 2.63, 2.63], "Mo": [3.28]}}, {"hop": "not climbed, as it looked far lower than the highest"}, {"minimum_eV": 0.76, "height_A": -3.25, "nearest_neighbours_A": {"S": [2.56, 2.56, 2.59]}}], "crosses_this_far_from_the_axis_A": 2.9, "higher_paths_tops_eV": [6.17]}, "structures": {"about": "Cartesian positions in Å, from r²SCAN+rVV10, of the guest and of 24 of the sheet's atoms about its way.", "cell": [[14.276, 8.242, 0.0], [-14.276, 8.242, 0.0], [0.0, 0.0, 17.0]], "empty": ["Mo 2.29 -0.49 -0.14", "S 3.82 -1.36 1.50", "S 3.97 -1.36 -1.61", "S -3.85 1.38 1.53", "Mo -0.72 -0.41 -0.17", "S 0.77 -1.40 -1.71", "Mo -2.32 2.27 -0.09", "S -0.82 1.36 -1.71", "S -2.33 4.05 1.52", "S -2.41 4.12 -1.60", "Mo 0.72 2.22 -0.14", "S 2.13 1.23 1.49", "S 2.38 1.37 -1.64", "Mo -0.80 5.00 -0.04", "S 0.73 3.99 1.50", "S 0.81 4.11 -1.61", "Mo 3.91 2.26 0.03", "S 5.50 1.36 1.59", "Mo 2.36 5.00 0.02", "S 3.92 4.08 1.59", "S 3.97 4.10 -1.51", "Mo 0.80 -3.15 -0.09", "S -2.17 -1.25 1.49", "S -2.34 -1.35 -1.62"], "landing_from_above": ["Ca -0.68 1.63 2.37", "Mo 2.30 -0.45 -0.17", "S 3.81 -1.35 1.49", "S 3.98 -1.37 -1.61", "S -3.84 1.36 1.52", "Mo -0.78 -0.43 -0.23", "S 0.78 -1.38 -1.73", "Mo -2.38 2.24 -0.18", "S -0.81 1.37 -1.77", "S -2.32 4.00 1.50", "S -2.40 4.16 -1.63", "Mo 0.81 2.20 -0.25", "S 2.13 1.23 1.51", "S 2.46 1.36 -1.69", "Mo -0.80 5.01 -0.05", "S 0.74 3.95 1.46", "S 0.81 4.16 -1.64", "Mo 3.93 2.26 0.03", "S 5.50 1.35 1.60", "Mo 2.37 5.01 0.01", "S 3.92 4.08 1.60", "S 3.98 4.11 -1.50", "Mo 0.78 -3.12 -0.09", "S -2.17 -1.22 1.52", "S -2.38 -1.37 -1.66"], "landing_from_below": ["Ca 0.80 0.46 -3.39", "Mo 2.32 -0.38 -0.23", "S 3.79 -1.32 1.44", "S 4.00 -1.39 -1.64", "S -3.87 1.37 1.55", "Mo -0.78 -0.45 -0.16", "S 0.77 -1.45 -1.69", "Mo -2.39 2.26 -0.10", "S -0.87 1.39 -1.68", "S -2.34 4.03 1.52", "S -2.42 4.14 -1.59", "Mo 0.83 2.20 -0.23", "S 2.21 1.28 1.46", "S 2.52 1.45 -1.73", "Mo -0.80 5.00 -0.03", "S 0.75 3.94 1.44", "S 0.80 4.16 -1.64", "Mo 3.97 2.29 -0.03", "S 5.51 1.36 1.57", "Mo 2.37 5.02 -0.01", "S 3.93 4.09 1.57", "S 4.01 4.16 -1.53", "Mo 0.76 -3.20 -0.10", "S -2.19 -1.26 1.51", "S -2.37 -1.37 -1.63"], "top_of_the_path": ["Ca 1.68 2.38 0.27", "Mo 2.34 -0.58 -0.22", "S 3.90 -1.31 1.41", "S 4.02 -1.45 -1.69", "S -3.99 1.38 1.60", "Mo -0.57 -0.71 0.07", "S 0.80 -1.45 -1.72", "Mo -2.61 2.41 -0.03", "S -0.60 1.49 -0.85", "S -2.38 4.14 1.70", "S -2.36 4.22 -1.54", "Mo -0.69 2.18 1.50", "S 0.89 0.33 1.76", "S 2.63 1.18 -1.79", "Mo -0.81 5.10 0.10", "S 0.66 4.20 1.82", "S 0.80 4.25 -1.49", "Mo 4.28 2.30 -0.42", "S 5.58 1.39 1.35", "Mo 2.43 5.17 -0.05", "S 3.95 3.98 1.37", "S 4.01 4.27 -1.73", "Mo 0.80 -3.22 -0.15", "S -2.24 -1.40 1.61", "S -2.28 -1.29 -1.55"]}, "run_times": ["relaxation with r²SCAN+rVV10 in our DFT code (3 atoms): 6 s on 8 vCPUs (AMD EPYC).", "starting structures, relaxed by the learned potential PET-MAD-S 1.6 (79 atoms): 52 s on 4 vCPUs (AMD EPYC).", "r²SCAN+rVV10 relaxations in our DFT code, with searches for lower electronic states, 27 runs (79 to 80 atoms): 93 to 761 s each on 16 vCPUs (AMD EPYC, Intel Xeon).", "a search for resting places and paths, by the learned potential PET-MAD-S 1.6 (80 atoms): 1,179 s on 8 vCPUs (Intel Xeon).", "r²SCAN+rVV10 climbing elastic band in our DFT code, with a search for lower electronic states at its top, 2 runs (80 atoms): 4,387 to 4,500 s each on 16 vCPUs (Intel Xeon).", "single points in our DFT code, with searches for lower electronic states, by r²SCAN+rVV10, rev-vdW-DF2, RPBE, 5 runs (1 to 80 atoms): 50 to 1,489 s each on 16 vCPUs (AMD EPYC, Intel Xeon).", "HSE06+rVV10 single point in our DFT code, started from r²SCAN+rVV10's, with searches for lower electronic states, 4 runs (1 to 80 atoms): 21 to 66 s each on one H100.", "single points in our DFT code, with searches for lower electronic states, by r²SCAN+rVV10 (79 atoms): 459 s on 16 vCPUs (Intel Xeon).", "HSE06+rVV10 single point in our DFT code, started from r²SCAN+rVV10's, with searches for lower electronic states (79 atoms): 31 s on one H200.", "r²SCAN+rVV10 relaxation of the solid metal in our DFT code (1 atoms): 23 s on 8 vCPUs (AMD EPYC)."]}